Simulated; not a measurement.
{"material": "amorphous Zn₇₄Sn₂₆ oxide", "nominal_atomic_percent": {"O": 55.75, "Sn": 11.5, "Zn": 32.74}, "how_its_cells_were_made": "The learned potential PET-MAD-S 1.6 cooled 6 melts of about 100 atoms (starting temperature 3000 to 3600 K) at 66 to 240 K/ps, with its pressure corrected to DFT's, to 45% of their starting temperature, and then to 300 K in a few ps. VASP, in r²SCAN+rVV10 without spin, then relaxed each glass's atoms and volume at 0 K. Springs kept the hot anions from pairing. So fast a quench leaves more disorder than a real glass has, and the composition may really crystallise or unmix.", "cell": "Number 6 of 6. One cell's values scatter about the glass's.", "atoms_in_the_cell": {"O": 57, "Sn": 12, "Zn": 33}, "structure": {"method": "A learned potential's quench, last relaxed in r²SCAN+rVV10 by our DFT code.", "cubic_cell_side_angstrom": 10.738, "positions_angstrom": {"O": [[6.97, 9.07, 10.22], [0.99, 8.27, 3.61], [2.66, 0.33, 1.62], [8.91, 6.77, 3.97], [9.79, 8.72, 9.59], [4.53, 9.99, 8.22], [8.21, 8.99, 1.8], [3.5, 9.3, 3.71], [2.35, 4.7, 8.56], [10.59, 10.51, 7.49], [0.65, 5.35, 3.65], [8.48, 0.95, 1.18], [7.36, 3.13, 10.67], [10.71, 10.19, 0.98], [9.29, 1.37, 5.99], [3.13, 1.58, 7.47], [4.16, 7.57, 6.31], [1.36, 3.25, 5.69], [6.77, 6.01, 5.74], [9.92, 8.26, 6.08], [10.49, 1.76, 9.74], [7.18, 8.17, 7.69], [6.35, 8.15, 3.97], [4.16, 1.29, 4.76], [7.01, 0.69, 3.87], [5.19, 1.45, 9.98], [2.79, 3.32, 3.2], [8.34, 4.4, 2.18], [4.74, 6.88, 9.2], [5.73, 9.9, 5.75], [4.59, 4.86, 0.35], [4.0, 4.14, 5.67], [5.7, 4.06, 8.26], [1.82, 5.02, 1.16], [2.34, 7.89, 0.9], [10.11, 4.47, 10.33], [1.87, 7.89, 8.77], [8.45, 3.05, 8.08], [1.86, 9.52, 6.11], [10.07, 6.09, 7.58], [4.9, 7.77, 1.42], [0.84, 0.67, 4.21], [9.49, 9.94, 3.89], [1.53, 6.45, 5.92], [5.43, 2.77, 2.04], [9.28, 4.54, 5.32], [10.49, 7.13, 1.31], [2.47, 2.55, 10.7], [7.98, 0.47, 9.08], [3.15, 6.52, 3.62], [2.03, 10.54, 9.71], [6.69, 3.44, 4.86], [0.09, 2.21, 1.75], [5.98, 5.32, 2.95], [6.29, 1.46, 7.16], [5.39, 10.53, 1.85], [7.42, 6.0, 0.06]], "Sn": [[1.47, 6.67, 2.3], [7.7, 5.09, 4.07], [6.14, 7.9, 5.96], [9.5, 1.31, 8.07], [1.17, 1.01, 0.33], [6.48, 4.51, 1.13], [8.76, 9.97, 0.06], [2.64, 7.99, 5.02], [10.29, 6.32, 5.39], [6.61, 2.43, 8.95], [4.58, 0.55, 6.6], [10.66, 10.09, 5.52]], "Zn": [[0.88, 3.74, 2.54], [5.02, 6.95, 3.15], [9.67, 8.15, 2.8], [3.51, 0.93, 9.26], [2.31, 1.92, 4.55], [2.46, 4.85, 4.69], [9.22, 5.76, 0.84], [6.83, 1.35, 2.06], [9.92, 0.62, 2.6], [4.86, 3.16, 4.01], [1.79, 10.13, 3.11], [10.28, 2.97, 5.54], [6.38, 8.86, 1.31], [9.24, 8.01, 7.89], [9.32, 4.67, 8.59], [7.6, 9.61, 3.7], [9.27, 2.76, 0.42], [2.78, 3.43, 7.08], [3.84, 6.76, 0.2], [0.76, 8.39, 10.53], [4.25, 4.94, 9.09], [7.39, 1.72, 5.45], [1.34, 6.27, 7.9], [3.66, 9.29, 1.59], [3.38, 3.73, 1.38], [4.39, 1.31, 1.05], [5.11, 10.48, 3.85], [1.3, 4.13, 10.16], [1.49, 9.69, 8.09], [3.75, 8.18, 8.2], [6.65, 7.21, 9.54], [6.47, 9.94, 8.56], [5.77, 4.47, 6.39]]}}, "density": {"method": "The volume that VASP's r²SCAN+rVV10 gave after the learned potential's quench.", "known_error": "It was 4% from the measured density (root mean square) in 45 oxide glasses and dense films.", "g_per_cm3": 6.03}, "thermal_conductivity": {"method": "Calculated by the harmonic theory of Allen and Feldman, in r²SCAN+rVV10 without spin, by our plane-wave PAW DFT code. That relaxed the cell's atoms again at its volume, to 0.003 eV/Å, and found its force constants by perturbation theory, at 500 eV and Γ. They were interpolated to 4×4×4 wavevectors, with the long-ranged forces of the Born charges. A mode's diffusivity sums its couplings to the others by the heat flux, and we gave that sum's delta function a Gaussian's standard deviation of 0.95 meV, which is four spacings of the lower half of the modes. The modes have Bose–Einstein statistics, and the structure is frozen at every temperature. Anharmonicity, the long free paths of sound waves, any electrons' heat and a film's interfaces are left out.", "known_error": "It usually reads low, and it failed its check on films. For about 55 bulk oxide glasses at room temperature, it gave a median 0.8 of the measured value, and 0.65 to 1.1 for eight in ten. About a quarter of those were measured as diffusivities, which we multiplied by our own heat capacities. For 19 oxide and nitride films the median was 0.8 too, but that range was 0.5 to 1.6, and it predicted the changes between one laboratory's films no better than assuming none. In–Zn and In–Ga–Zn oxides read 0.45 to 0.75, and no oxide of Hf or Zr could be checked. Other temperatures are nearly unchecked, and the cold values can be much lower still, as Si₃N₄'s was at 100 K.", "at_300_k_w_per_m_k": 0.824, "along_x_y_and_z_at_300_k_w_per_m_k": [0.822, 0.8, 0.848], "by_temperature_w_per_m_k": {"100 K": 0.475, "150 K": 0.619, "200 K": 0.715, "250 K": 0.779, "300 K": 0.824, "400 K": 0.877, "500 K": 0.905, "600 K": 0.922}}, "dielectric_response": {"method": "Perturbation theory in r²SCAN+rVV10 by our DFT code, on a shifted 2×2×2 mesh, with the ions' part from the harmonic modes at Γ. One soft mode can dominate that part in a cell.", "known_error": "These weren't themselves checked against measurements. In 356 oxide cells both constants were a median 2% above those of a method in VASP, whose static constant erred by about 25% against measured oxides. That one was 1.6 to 1.8 times too high for five of nine films with much La or Zr, and only 0.4 to 0.6 of the four highest measured constants, those of Nb₂O₅, SrTa₂O₆, LaLuO₃ and a bismuth borate.", "electronic_dielectric_constant": 4.31, "static_dielectric_constant": 13.6, "mean_born_charges_e": {"O": -2.08, "Sn": 3.93, "Zn": 2.16}}, "notes_on_the_results": {"remarks": ["1 of the 6 melts showed Bragg peaks at first, and ended amorphous only when cooled again, faster."]}, "run_times": ["r²SCAN+rVV10 relaxation, perturbation theory with a field and Allen–Feldman sums in our DFT code (102 atoms): 590 s on 16 vCPUs (AMD EPYC)."]}